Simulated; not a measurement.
{"property": "adsorption energy", "adsorbate": "AlMe2(OiPr)", "adsorbate_name": "isopropoxodimethylaluminium", "adsorbate_formula": "C5H13AlO", "surface": "bare monoclinic HfO₂(-111)", "series": ["Adsorption of compounds of Al on bare monoclinic HfO₂(-111), changing the ligands", "Adsorption of AlMe2(OiPr) on bare oxides, changing the oxide", "Adsorption of AlMe2(OiPr) on monoclinic HfO₂(-111), changing how the surface is ended"], "definition": "The energy of the slab with one adsorbate, less those of the relaxed clean slab and the free adsorbate, so that a negative one means binding. It has no zero-point, thermal or spin–orbit term.", "method": "Plane-wave PAW DFT, with a dipole correction and Gaussian smearing of 0.01 eV, extrapolated to none. r²SCAN+rVV10 relaxed the slabs at a cutoff of 570 eV with the Γ point. rev-vdW-DF2, RPBE-D3, HSE06-D3 and ωB97M-V are self-consistent single points on those structures, at 510 eV (570 for ωB97M-V). D3 is the dftd3 library's, with zero damping for RPBE and Becke–Johnson damping for HSE06. The free adsorbate is in a box, at Γ, relaxed from a conformer that the learned potential OrbMol chose. The DFT code's cutoffs are the middle of a smooth edge, and its single points have its search for lower electronic states. The slab's runs have no spin, and that with the adsorbate was tested for a magnetic state.", "slab": "The slab was cut from the bulk crystal, with 3 trilayers, of which the lowest is held. Its back is bare and relaxed. Its cell has 72 O and 36 Hf, and one adsorbate on one side, which is 0.76 per nm².", "search": "The learned potential PET-MAD with D3 and another learned potential proposed poses from 240 starts and 48 further moves. DFT took a few steps in 10 trials, and went on to relax 4. The search was for the whole molecule, and didn't look for its reactions, whose products may lie much lower. Starts were put in contact, so a barrier may lie between the gas and a structure here.", "known_errors": "Against 25 measured energies of small molecules on bare MgO, TiO₂ and ZnO, r²SCAN+rVV10 passed our check. It missed them by 0.12 eV on average (20% of their mean), always binding too strongly, and changes between like cases by 0.08 eV (23%). The other methods' errors in the energies were 9% in rev-vdW-DF2, 17% in RPBE-D3, 24% in HSE06-D3 and 19% in ωB97M-V. None of those adsorbates had Al, so this case counts as unchecked. In 76 adsorptions of molecules on silicon and, less often, its oxide and nitride, mostly weak ones, the mean differences from our values corrected to CCSD(T) were 8% (0.05 eV) for r²SCAN+rVV10, 10% for rev-vdW-DF2, 12% for ωB97M-V, 15% for RPBE-D3 and 17% for HSE06-D3. In 70 random cases, two searches that were at least as thorough as this one differed by over 0.05 eV in five (by up to 1.2 eV, or about 50%), and in a sixth only one of them found a minimum with the molecule whole. So a lower structure is missed in a few per cent or more. In 25 cases, 1.3 to 2 times the area moved the energy by 0.02 eV on average (1%), and 0.19 at most. In 27 cases on nine crystalline faces, a slab half as thick again moved it by 0.01 eV on average (1%) and 0.08 at most, but on rutile TiO₂(110) the thickness moved it by up to 0.3 eV (12%).", "notes": ["The energies count from a single molecule, but its vapour can be largely dimers or larger clusters, from which it would bind less strongly."], "adsorption_energy_eV": {"r²SCAN+rVV10": -3.51, "rev-vdW-DF2": -2.98, "RPBE-D3": -2.81, "HSE06-D3": -3.62, "ωB97M-V": -3.61}, "agreement": "The 5 functionals agree on the sign. They span 0.81 eV, or 23% of r²SCAN+rVV10's value.", "log10_of_the_desorption_rate_per_s": {"about": "Only an estimate, which takes the binding energy for the barrier. Its prefactor of 1e16 per second is assumed, and could be off by two or three powers of ten. Each 0.1 eV of error in the energy is about another, and r²SCAN+rVV10 mostly binds too strongly, so the true rate is probably higher, and may lie outside the range. A reaction may come first.", "150 °C": {"r²SCAN+rVV10": -26, "range_over_the_functionals": [-27, -17]}, "300 °C": {"r²SCAN+rVV10": -15, "range_over_the_functionals": [-16, -9]}}, "in_r²SCAN+rVV10": {"geometry": {"about": "A bond here is a distance within 0.4 Å of the sum of two covalent radii, or 0.3 Å with H.", "binding": "Its O is bonded to 1 Hf of the surface; its Al is bonded to 1 O of the surface; 1 of its C is bonded to 1 Hf of the surface.", "bonds_to_the_surface": {"adsorbate O (which had bonds to 1 C and 1 Al) to surface Hf (which had bonds to 6 O)": {"ang": [2.18], "bond_index_ICOBI": [0.46]}, "adsorbate Al (which had bonds to 2 C and 1 O) to surface O (which had bonds to 2 Hf)": {"ang": [1.77], "bond_index_ICOBI": [0.58]}, "adsorbate C (which had bonds to 1 Al and 3 H) to surface Hf (which had bonds to 6 O)": {"ang": [2.83], "bond_index_ICOBI": [0.16]}}, "height_of_its_lowest_O_over_the_outermost_O_ang": 0.82, "its_most_changed_bonds_free_and_adsorbed_ang": {"Al–O": [[1.698, 1.854]], "Al–C": [[1.94, 2.024], [1.949, 1.954]], "C–O": [[1.416, 1.447]]}, "largest_move_in_the_slab_but_for_H_ang": {"O": 0.35}, "shortest_distance_to_its_periodic_images_ang": 5.95}, "parts_of_the_energy_eV": {"straining_the_slab": 0.96, "straining_the_adsorbate": 1.16, "between_its_periodic_images_without_the_slab": 0.0, "joining_the_two_in_those_shapes": -5.63}, "rVV10's_term_within_the_whole_eV": -0.65, "bader_charges_e": {"net_on_the_adsorbate's_atoms": 0.13, "at_its_closest_bonds_before_and_after": {"adsorbate O (which had bonds to 1 C and 1 Al)": [-1.43, -1.36], "adsorbate Al (which had bonds to 2 C and 1 O)": [2.4, 2.48], "surface O (which had bonds to 2 Hf)": [-1.25, -1.49], "adsorbate C (which had bonds to 1 Al and 3 H)": [-0.76, -0.72]}}, "dipole_of_the_free_adsorbate_debye": 0.88, "shift_of_the_vacuum_level_on_adsorption_eV": -0.31, "other_relaxed_structures": [{"binding": "Its O is bonded to 1 Hf of the surface; its Al is bonded to 1 O of the surface; 1 of its C is bonded to 1 Hf of the surface.", "closest_bonds": ["adsorbate O (which had bonds to 1 C and 1 Al) to surface Hf (which had bonds to 6 O), 2.21 Å", "adsorbate Al (which had bonds to 2 C and 1 O) to surface O (which had bonds to 2 Hf), 1.76 Å"], "energy_from_the_same_zero_eV": -3.45}, {"binding": "Its O is bonded to 1 Hf of the surface; its Al is bonded to 1 O of the surface.", "closest_bonds": ["adsorbate O (which had bonds to 1 C and 1 Al) to surface Hf (which had bonds to 6 O), 2.15 Å", "adsorbate Al (which had bonds to 2 C and 1 O) to surface O (which had bonds to 2 Hf), 1.79 Å"], "energy_from_the_same_zero_eV": -3.45}], "structure": {"about": "In Å, from the slab's nearest atom, with z along the outward normal.", "cell_ang": [[11.87, 0.0, 0.0], [-4.945, 11.033, 0.0], [0.0, 0.0, 33.0]], "adsorbate": ["Al 0.23 1.00 1.45", "C -1.71 1.39 1.87", "H -1.72 0.97 2.89", "H -2.57 0.86 1.43", "H -2.03 2.43 1.96", "C 1.18 0.09 2.90", "H 0.72 -0.89 3.05", "H 1.12 0.61 3.86", "H 2.23 -0.07 2.68", "C 2.86 3.05 2.50", "C 1.72 3.54 1.64", "C 0.62 4.22 2.43", "O 1.15 2.48 0.83", "H 3.34 3.90 2.99", "H 3.61 2.54 1.89", "H 2.51 2.37 3.27", "H 2.12 4.29 0.93", "H -0.15 4.61 1.76", "H 0.16 3.51 3.13", "H 1.02 5.06 3.00"], "nearest_atoms_of_the_slab": ["O 0.00 0.00 0.00", "Hf 1.49 2.93 -1.28", "Hf -1.76 0.79 -0.89", "O 3.52 2.52 -0.65", "O -2.87 2.68 -0.48", "O -0.53 2.37 -1.26", "O 0.34 4.72 -1.07", "O 3.43 6.33 -0.44", "O -2.90 -1.13 -0.51", "Hf 4.58 4.43 -0.92", "O 2.67 4.51 -2.09", "Hf 1.56 6.39 -1.42", "O 0.49 7.22 0.02", "O 1.92 0.96 -1.93", "O 6.10 3.58 0.00", "O 2.78 -1.04 -0.45", "Hf -1.66 4.18 -1.21", "O -2.25 6.27 -0.54", "Hf 0.97 -0.98 -1.52", "O -3.52 0.84 -2.14", "Hf 3.99 0.51 -1.17"]}}, "orbital_levels_from_the_vacuum_eV": {"about": "A thin slab's edges differ from a thick crystal's, and may be those of either face. An empty level within 1.2 eV of the vacuum is left out.", "r²SCAN+rVV10": {"clean_slab_over_the_whole_zone": {"highest_filled": -6.84, "lowest_empty": -2.36}, "free_adsorbate": {"highest_filled": -6.43}, "clean_slab_on_the_mesh": {"highest_filled": -6.86, "lowest_empty": -2.3}, "with_the_adsorbate_on_the_mesh": {"highest_filled": -6.36, "lowest_empty": -2.01, "shares_of_those_on_the_adsorbate": [0.9, 0.01]}}, "HSE06": {"clean_slab_over_the_whole_zone": {"highest_filled": -7.52, "lowest_empty": -1.91}, "free_adsorbate": {"highest_filled": -7.13}, "with_the_adsorbate_on_the_mesh": {"highest_filled": -6.97, "lowest_empty": -1.59, "shares_of_those_on_the_adsorbate": [0.91, 0.02]}}}, "runs_below": "They are those on the slab with its adsorbate, and any that ran out of memory. The references' had like inputs, and are left out with their warnings. The first steps were stopped after six on purpose, which the DFT code can call a failure.", "run_times": ["run in the DFT code that needed more memory, 4 runs: 39 to 862 s each on 8 vCPUs (AMD EPYC, Intel Xeon).", "relaxations with a learned potential, and not DFT (128 atoms): 55 s on one shared H100.", "search for poses with the learned potential PET-MAD-S 1.6.0 and D3 (128 atoms): 2,053 s on 16 vCPUs (AMD EPYC).", "r²SCAN+rVV10 first steps from several poses in the DFT code, 3 runs (128 atoms): 445 to 869 s each on 8 vCPUs (AMD EPYC).", "r²SCAN+rVV10 relaxation, 4 runs (128 atoms): 98 to 871 s each on 8 vCPUs (AMD EPYC, Intel Xeon).", "r²SCAN+rVV10 single point, 3 runs (128 atoms): 292 to 433 s each on 16 vCPUs (AMD EPYC).", "rev-vdW-DF2 and RPBE single points (128 atoms): 102 s on 8 vCPUs (AMD EPYC).", "HSE06 single point (128 atoms): 20 s on one H200.", "ωB97M-V single point (128 atoms): 38 s on one H200."]}